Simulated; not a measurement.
{"formula": "C20H14F2O3", "space_group": "P-1", "property": "refractive index and optical absorption", "method": {"name": "r²SCAN+rVV10 by independent particles, moved to HSE06's gap, without excitons, local fields, phonons or spin–orbit coupling", "program": "dft", "known_error": "In our tests on three crystals of molecules or rare-gas atoms the refractive index was 6 to 9% too high, partly because their relaxed cells are denser than the measured ones."}, "notes": ["Local fields, which are strong in a molecule or a molecular ion, would lower the index most along its bonds, and can halve the birefringence, though they hardly changed a carbonate's.", "The onsets rest on HSE06's gap, which is too narrow in such crystals, and leave out excitons, which lower a real edge and so take back much of that error, or reverse it. In our two tests, that gap lay 0.3 and 0.4 eV above the measured edge of absorption.", "Coordinates of k are in the reciprocal axes of the conventional cell.", "The remaining notes are on the crystal's structure and ground state.", "In a crystal of molecules, the gap in r²SCAN+rVV10 was typically 35 to 45% narrower than by G₀W₀ in our tests."], "values": {"refractive_index_at_long_wavelengths": 1.79, "electronic_permittivity": 3.19, "refractive_index_at_589_nm": 1.84, "refractive_index_at_589_nm_by_polarisation": {"at 35° from a": 1.7, "at 28° from b": 1.8, "at 30° from c": 2.02}, "birefringence_at_long_wavelengths": 0.278, "birefringence_at_589_nm": 0.325, "abbe_number": 18, "onset_of_direct_absorption_at_1_per_μm_eV": 3.96, "onset_above_band_gap_eV": 0.01, "onset_of_direct_absorption_at_10_per_μm_eV": 4.08, "direct_absorption_at_589_nm_per_μm": 0, "efficiency_of_an_ideal_solar_cell_0.5_μm_thick_by_direct_absorption_percent": 0.0}, "structure": {"cell": {"a": 6.402, "b": 9.238, "c": 13.203, "alpha": 101.7, "beta": 99.96, "gamma": 93.06}, "sites": [["C", "2i", 0.013, 0.3095, -0.0039], ["C", "2i", 0.0177, 0.6186, 0.8224], ["C", "2i", 0.0898, 0.2167, 0.6339], ["C", "2i", 0.0931, 0.3497, 0.7053], ["C", "2i", 0.0835, 0.0173, 0.21], ["C", "2i", 0.1106, 0.6808, 0.9262], ["C", "2i", 0.1172, 0.924, 0.2805], ["C", "2i", 0.1544, 0.2128, 0.5381], ["C", "2i", 0.1518, 0.4824, 0.679], ["C", "2i", 0.1975, 0.4324, 0.2061], ["C", "2i", 0.2171, 0.3452, 0.5148], ["C", "2i", 0.2251, 0.3632, 0.0251], ["C", "2i", 0.2195, 0.4833, 0.5833], ["C", "2i", 0.2343, 0.0358, 0.1482], ["C", "2i", 0.291, 0.6162, 0.5472], ["C", "2i", 0.2992, 0.848, 0.2909], ["C", "2i", 0.3205, 0.4242, 0.1285], ["C", "2i", 0.3493, 0.7636, 0.6227], ["C", "2i", 0.4134, 0.9589, 0.1588], ["C", "2i", 0.4476, 0.8645, 0.2278], ["H", "2i", 0.061, 0.9268, 0.7973], ["H", "2i", 0.0559, 0.7381, 0.0855], ["H", "2i", 0.044, 0.3511, 0.7796], ["H", "2i", 0.1506, 0.1075, 0.4837], ["H", "2i", 0.2119, 0.1071, 0.0923], ["H", "2i", 0.2068, 0.8101, 0.6455], ["H", "2i", 0.2658, 0.4803, 0.288], ["H", "2i", 0.278, 0.7209, 0.9463], ["H", "2i", 0.2652, 0.3461, 0.4403], ["H", "2i", 0.3242, 0.7764, 0.3469], ["H", "2i", 0.4271, 0.8394, 0.5844], ["H", "2i", 0.4528, 0.7528, 0.6952], ["H", "2i", 0.4874, 0.4649, 0.1476], ["H", "2i", 0.4109, 0.1944, 0.7676], ["O", "2i", 0.0322, 0.0833, 0.6559], ["O", "2i", 0.1445, 0.615, 0.7467], ["O", "2i", 0.3096, 0.604, 0.455], ["F", "2i", 0.3449, 0.3557, 0.9495], ["F", "2i", 0.4374, 0.0229, 0.8996]], "relaxed_in": "r²SCAN+rVV10", "starting_structure": "a measured one from the Crystallography Open Database"}, "ground_state": {"method": "r²SCAN+rVV10", "program": "dft", "energy_above_hull_meV_per_atom": 263, "magnetic_order": "none"}, "notes_on_the_results": {"notes": ["Every transition is moved up by 0.81 eV, which makes the least direct gap 3.96 eV, as in HSE06. That is also its band gap, to within 0.02 eV.", "The transition across r²SCAN+rVV10's least direct gap, at the zone-boundary point k = (0.5, 0.5, −0.5), is forbidden or nearly so: its Kane energy 2|p|²/m is under 0.01 eV. The first transition at that point whose mean Kane energy is 1 eV or more lies 0.16 eV higher.", "Some polarisation reaches 1 per μm at 3.96 eV, and at 4.32 eV all of them do, a spread of 0.36 eV. The first polarisation lies at 43° from c and the last at 25° from a, 81° apart.", "Up to 11 eV, the mean ε₂, smoothed by 0.1 eV, has peaks of 3.6 at 4.2 eV, 3.6 at 5.7 eV, 3.9 at 6.3 eV and 1.1 at 7.6 eV.", "The remaining notes are on the crystal's structure and ground state.", "Its volume ends 10% smaller than in the measured structure from which it began. The calculation leaves out thermal and zero-point expansion."]}, "run_times": {"this_property": ["HSE06 single point with band energies (78 atoms, 12 k-points, bands at 7 k-points): 35 s on 32 vCPUs (Intel Xeon).", "r²SCAN+rVV10 single point with independent-particle optics (78 atoms, 30 k-points, 310 bands, k·p interpolation between the k-points): 45 s on 16 vCPUs (AMD EPYC).", "r²SCAN+rVV10 single point with independent-particle optics (78 atoms, 30 k-points, 1 k-point for the optics, 108 empty bands): 63 s on 16 vCPUs (Intel Xeon).", "Together these used 47 vCPU-minutes."]}}